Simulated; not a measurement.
{"formula": "YAlO2S", "space_group": "P4mm", "property": "band gap", "method": {"name": "HSE06, without phonons or spin–orbit coupling, but for the values that name the coupling", "program": "dft", "known_error": "In our tests on crystals other than halides to which it gave 4 to 6 eV, HSE06 missed 14 measured band gaps by 0.4 eV on average, nearly always too narrow, and 28 edges of absorption by as much, either way."}, "values": {"band_gap_eV": 4.67, "gap_type": "direct", "valence_top_at": "Γ", "conduction_bottom_at": "Γ", "least_direct_gap_eV": 4.67, "band_gap_with_spin_orbit_eV": 4.63}, "structure": {"cell": {"a": 3.649, "c": 5.477}, "sites": [["Y", "1a", 0, 0, 0], ["Al", "1b", 0.5, 0.5, 0.3422], ["O", "2c", 0.5, 0, 0.2469], ["S", "1b", 0.5, 0.5, 0.7593]], "relaxed_in": "r²SCAN", "starting_structure": "a calculated one from the Open Quantum Materials Database"}, "ground_state": {"method": "r²SCAN", "program": "dft", "energy_above_hull_meV_per_atom": 72, "band_gap_eV": 4.03, "magnetic_order": "none"}, "notes_on_the_results": {"notes": ["The gap with spin–orbit coupling is HSE06's, less the 0.04 eV that the coupling takes from the gap in r²SCAN on this structure."]}, "run_times": {"this_property": ["HSE06 single point with band energies (5 atoms, 64 k-points, bands at 1 k-point): 10 s on 16 vCPUs (Intel Xeon).", "r²SCAN+SOC single point with band energies (5 atoms, 150 k-points, with a search for the band edges over many further k-points): 5 s on 16 vCPUs (AMD EPYC).", "Together these used 4.0 vCPU-minutes.", "Of these, the runs added for a study of the band edges with spin–orbit coupling (methods run: r²SCAN+SOC) used 80 vCPU-seconds.", "A calculation may also rest on runs that weren't added for it."]}}